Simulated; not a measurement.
{"material": "amorphous SiO₂/largely crystalline HfO₂ with an oxide layer of 50% La and 50% Tm", "family": "dipole layers between amorphous silica and largely crystalline hafnia", "design": {"dopant": "La", "codopant": "Tm", "share": 50}, "added_cations_1e14_per_cm2": {"La": 3.63, "Tm": 3.63}, "method": "Learned potentials made this structure. NEP89 quenched the two films, and PET-MAD relaxed them, and then, with every mass set to 25 u, melted the middle of the stack at 5000 K, held it at 3200 K for 4.5 ps, cooled it to 1400 K in 9 ps and then to 100 K, and relaxed it. r²SCAN in our DFT code at 500 eV (PAW, Γ point, dipole correction) then relaxed it for up to 12 steps, towards 0.12 eV/Å. Atoms tagged 0 stayed where the potentials put them, and those tagged 2 moved as one body. The undoped stacks' and crystalline oxides' values were calculated beforehand in our DFT code, with the same PAW files. A threshold shift is the vacuum step of a blank, which is the same stack with a layer of HfO₂, less this stack's. The learned potential is poor for open 4f shells, so it melted Lu in place of Tm, and only the DFT relaxation tells the two apart. There Tm is trivalent, with its 4f electrons held in the core, so their levels are left out of the gap.", "check_against_measurements": "This method missed its check: for six elements, differences between mean shifts were 0.32 V off, where 0.25 was allowed and predicting no change gives 0.44. That supports a large change's direction, and not its size. The other quantities are unchecked. No measured shift was compared for Tm.", "limits": "There is no silicon channel, gate metal or fixed charge, and the layer was put at the interface by hand. The potentials have no explicit long-range electrostatics. PET-MAD's energies favour large dipoles more than r²SCAN's do, so it probably exaggerates differences between layers. The slab's free faces can set its gap. The melt's height is fixed by an assumed volume for each oxide, which the added thickness mostly repeats.", "note": "This is one small glass. Its step scatters from glass to glass by 0.6 to 1.2 V, depending on the layer, so only the mean of many is a prediction. A state's shares are as our DFT code divides it among the atoms, and another division would give other shares.", "caution": "Some of these results are doubtful; see the notes after them.", "zero_of_the_shifts": "The blank only adds HfO₂ to HfO₂, which should shift nothing, yet its vacuum step lies 0.26 ± 0.05 V from that of the stack with no layer, for an unknown cause. So the zero of these shifts is unsure by about that much, and those from the blank were mostly more negative than the measured ones.", "threshold_shift_of_all_cells_V": {"mean": -0.441, "standard_error": 0.075, "cells": 128, "mean_from_the_stack_with_no_layer": -0.177}, "r2SCAN": {"vacuum_step_hafnia_less_silica_eV": -1.027, "slab_gap_eV": 4.398, "highest_filled_state_shares": {"Si": 0.0, "O": 0.93, "Hf": 0.02, "La": 0.02, "Tm": 0.01}, "lowest_empty_state_shares": {"Si": 0.0, "O": 0.13, "Hf": 0.05, "La": 0.81, "Tm": 0.01}, "threshold_shift_V": -0.825, "largest_force_left_eV_per_angstrom": 0.068, "dopants": {"La": {"effective_coordination_number": 5.09, "oxygen_bond_angstrom": 2.441, "share_of_its_oxygens_on_Si": 0.63, "share_of_its_oxygens_on_Hf": 0.42}, "Tm": {"effective_coordination_number": 5.78, "oxygen_bond_angstrom": 2.248, "share_of_its_oxygens_on_Si": 0.14, "share_of_its_oxygens_on_Hf": 0.86}}, "Si_O_Si_bridges": 41, "oxygens_on_one_Si": 14, "O_O_bonds": 0}, "structure_from_the_learned_potentials": {"cell_angstrom": [10.5, 10.5, 29.0], "elements": "Si Si Si O O O O O Si O O O O O O O O O Si O Si O O O Si O O O O O Si O Si O O Si Si O Si Si Si O O O Si O O O Si O O Si O Si Si O O O O O O O O Si O O O Si Si O Si Si Hf O O Hf Hf O Hf O O O O O O Hf O Hf O Hf Hf O O Hf Hf O O O O Hf O O Hf O O O O Hf Hf Hf O Hf O O O O O Hf O O O O O Hf O Hf Hf O Hf O O O Hf O Hf O O O O O Hf O O O La O O Tm La O O O Tm O O Tm La La Tm O O O O O", "tags": "10100011001001011011010010101011010110001111011001101101000110010101100012212221222112122222121212221112112111221111212111212122111122222121112111111111111111111111", "positions_angstrom": [[4.081, 8.321, 12.32], [5.356, 6.507, 5.821], [5.566, 1.522, 9.178], [4.18, 5.397, 5.66], [1.628, 4.806, 5.589], [1.114, 8.47, 7.755], [4.92, 2.277, 10.471], [1.782, 5.947, 17.802], [8.049, 5.33, 6.033], [6.78, 2.412, 8.486], [0.954, 2.22, 13.838], [6.089, 2.103, 5.969], [2.906, 4.525, 7.885], [5.78, 1.763, 12.966], [0.042, 10.028, 5.957], [9.857, 1.042, 10.487], [4.86, 8.793, 18.519], [6.75, 5.894, 5.228], [2.93, 5.572, 9.095], [5.488, 9.046, 11.992], [1.043, 8.726, 6.163], [5.624, 8.047, 9.65], [2.514, 9.02, 5.604], [9.442, 9.755, 8.289], [0.52, 1.607, 9.551], [4.476, 9.098, 7.508], [3.087, 8.998, 11.181], [7.927, 3.803, 6.542], [9.844, 2.35, 16.079], [8.487, 1.21, 6.738], [0.335, 4.653, 10.444], [1.928, 0.755, 9.927], [0.017, 8.71, 8.913], [0.068, 5.141, 11.971], [3.513, 2.834, 5.948], [2.133, 1.136, 13.492], [10.133, 1.678, 14.661], [0.571, 7.324, 5.503], [4.574, 1.642, 6.321], [4.758, 7.742, 8.341], [4.636, 2.465, 12.069], [7.822, 8.843, 11.034], [6.136, 0.113, 9.796], [6.371, 5.635, 11.339], [0.358, 5.767, 5.942], [0.778, 3.175, 9.966], [0.63, 9.054, 10.388], [5.62, 6.753, 7.404], [9.351, 6.058, 8.468], [1.538, 5.646, 9.926], [9.352, 4.989, 9.704], [4.083, 9.208, 5.927], [4.11, 5.081, 10.062], [1.86, 4.959, 16.443], [9.804, 0.37, 7.161], [9.608, 7.419, 9.278], [4.896, 7.964, 5.202], [0.142, 5.61, 7.563], [4.504, 1.344, 7.925], [8.792, 1.804, 13.736], [1.665, 3.481, 17.149], [0.369, 1.413, 7.865], [4.37, 0.25, 5.503], [4.822, 5.387, 11.474], [9.456, 5.36, 5.206], [10.397, 0.074, 14.774], [3.315, 7.041, 8.508], [1.854, 10.007, 10.952], [6.317, 9.194, 10.586], [8.207, 6.273, 7.354], [3.06, 4.377, 6.261], [7.349, 2.369, 6.95], [6.374, 7.452, 18.268], [9.912, 5.269, 23.742], [6.415, 8.076, 23.797], [8.322, 0.146, 19.628], [1.165, 9.227, 23.366], [9.914, 0.019, 23.743], [8.162, 3.976, 23.371], [3.214, 1.813, 12.485], [1.164, 7.757, 21.976], [1.162, 5.233, 21.784], [2.912, 5.269, 23.737], [0.988, 8.439, 18.412], [6.405, 7.661, 16.224], [2.914, 1.393, 22.267], [2.905, 1.217, 20.151], [8.166, 9.226, 23.37], [6.41, 2.826, 23.798], [6.413, 1.39, 22.272], [1.163, 3.977, 23.365], [8.161, 2.505, 21.984], [6.395, 3.804, 19.372], [2.914, 6.643, 22.267], [8.104, 8.077, 15.016], [4.672, 10.482, 21.785], [2.813, 9.181, 19.868], [2.914, 8.079, 23.793], [4.669, 5.233, 21.786], [4.664, 3.977, 23.368], [9.718, 7.811, 13.46], [6.284, 6.383, 20.092], [0.983, 10.165, 19.701], [8.164, 7.756, 21.981], [2.894, 6.433, 20.105], [10.05, 6.39, 20.014], [8.163, 5.23, 21.787], [2.994, 7.733, 18.414], [9.5, 7.893, 18.568], [2.946, 2.398, 18.361], [4.666, 7.757, 21.979], [9.911, 1.391, 22.27], [9.789, 9.141, 20.202], [10.187, 3.858, 19.107], [2.765, 8.696, 16.618], [4.366, 0.996, 18.029], [8.163, 10.481, 21.788], [6.906, 1.442, 14.534], [6.413, 5.267, 23.744], [9.796, 10.409, 18.016], [7.666, 8.911, 18.782], [8.138, 6.347, 18.122], [1.162, 10.482, 21.783], [10.12, 2.101, 18.009], [9.917, 8.078, 23.793], [4.492, 10.396, 19.705], [4.667, 9.227, 23.368], [1.161, 2.506, 21.976], [1.221, 5.127, 19.655], [2.778, 0.532, 14.825], [6.363, 0.774, 20.05], [1.445, 0.957, 17.982], [6.415, 6.64, 22.271], [4.664, 2.507, 21.978], [9.913, 6.642, 22.269], [6.414, 0.017, 23.746], [2.915, 0.019, 23.736], [2.85, 3.867, 19.773], [2.912, 2.829, 23.791], [10.061, 1.267, 20.153], [4.732, 4.902, 19.532], [3.211, 5.241, 15.555], [9.914, 2.828, 23.795], [4.68, 6.243, 17.959], [1.165, 6.468, 13.654], [4.466, 3.623, 17.751], [4.549, 4.071, 12.432], [8.221, 4.854, 19.643], [5.492, 5.3, 15.602], [9.575, 8.159, 16.454], [7.629, 9.831, 14.171], [0.665, 5.385, 15.423], [0.754, 9.681, 16.509], [1.41, 10.489, 12.464], [5.932, 0.533, 15.971], [6.145, 2.216, 17.641], [8.31, 6.49, 11.926], [9.301, 10.215, 12.352], [4.258, 9.703, 15.545], [8.161, 1.845, 18.362], [4.008, 6.674, 12.13], [3.66, 8.514, 13.842], [6.556, 3.144, 15.66], [7.378, 6.456, 14.07]]}, "structure_after_r2SCAN": {"cell_angstrom": [10.5, 10.5, 29.0], "elements": "Si Si Si O O O O O Si O O O O O O O O O Si O Si O O O Si O O O O O Si O Si O O Si Si O Si Si Si O O O Si O O O Si O O Si O Si Si O O O O O O O O Si O O O Si Si O Si Si Hf O O Hf Hf O Hf O O O O O O Hf O Hf O Hf Hf O O Hf Hf O O O O Hf O O Hf O O O O Hf Hf Hf O Hf O O O O O Hf O O O O O Hf O Hf Hf O Hf O O O Hf O Hf O O O O O Hf O O O La O O Tm La O O O Tm O O Tm La La Tm O O O O O", "tags": "10100011001001011011010010101011010110001111011001101101000110010101100012212221222112122222121212221112112111221111212111212122111122222121112111111111111111111111", "positions_angstrom": [[4.129, 8.439, 12.27], [5.356, 6.507, 5.821], [5.555, 1.562, 9.164], [4.18, 5.397, 5.66], [1.628, 4.806, 5.589], [1.114, 8.47, 7.755], [4.911, 2.396, 10.394], [1.527, 6.276, 17.333], [8.049, 5.33, 6.033], [6.78, 2.412, 8.486], [0.909, 2.518, 13.535], [6.089, 2.103, 5.969], [2.906, 4.525, 7.885], [5.698, 1.785, 12.837], [0.042, 10.028, 5.957], [9.882, 1.153, 10.371], [4.579, 9.223, 17.864], [6.75, 5.894, 5.228], [2.888, 5.59, 9.079], [5.519, 9.174, 11.944], [1.043, 8.726, 6.163], [5.578, 8.073, 9.654], [2.514, 9.02, 5.604], [9.442, 9.755, 8.289], [0.589, 1.676, 9.495], [4.476, 9.098, 7.508], [3.095, 9.023, 11.11], [7.927, 3.803, 6.542], [9.497, 2.698, 15.57], [8.487, 1.21, 6.738], [0.341, 4.683, 10.407], [1.977, 0.79, 9.836], [0.017, 8.71, 8.913], [0.071, 5.202, 11.91], [3.513, 2.834, 5.948], [2.066, 1.364, 13.33], [9.984, 2.046, 14.187], [0.571, 7.324, 5.503], [4.574, 1.642, 6.321], [4.758, 7.742, 8.341], [4.618, 2.596, 11.98], [7.818, 8.834, 10.882], [6.122, 0.161, 9.772], [6.397, 5.673, 11.048], [0.358, 5.767, 5.942], [0.869, 3.238, 9.915], [0.644, 9.102, 10.367], [5.62, 6.753, 7.404], [9.351, 6.058, 8.468], [1.483, 5.732, 9.864], [9.344, 4.959, 9.666], [4.083, 9.208, 5.927], [3.996, 5.09, 10.111], [1.516, 5.292, 15.987], [9.804, 0.37, 7.161], [9.627, 7.411, 9.284], [4.896, 7.964, 5.202], [0.142, 5.61, 7.563], [4.504, 1.344, 7.925], [8.695, 2.129, 13.2], [1.346, 3.793, 16.636], [0.369, 1.413, 7.865], [4.37, 0.25, 5.503], [4.878, 5.478, 11.39], [9.456, 5.36, 5.206], [10.238, 0.448, 14.37], [3.315, 7.041, 8.508], [1.887, 10.069, 10.884], [6.316, 9.233, 10.524], [8.207, 6.273, 7.354], [3.06, 4.377, 6.261], [7.349, 2.369, 6.95], [6.114, 7.835, 17.758], [9.658, 5.683, 23.205], [6.161, 8.49, 23.261], [8.073, 0.547, 19.089], [0.912, 9.641, 22.83], [9.66, 0.433, 23.206], [7.909, 4.391, 22.834], [3.151, 2.053, 12.34], [0.91, 8.172, 21.439], [0.908, 5.647, 21.247], [2.659, 5.684, 23.201], [0.728, 8.803, 17.973], [6.089, 8.182, 15.744], [2.66, 1.808, 21.731], [2.694, 1.623, 19.615], [7.912, 9.64, 22.834], [6.157, 3.241, 23.262], [6.159, 1.804, 21.736], [0.909, 4.392, 22.829], [7.907, 2.92, 21.448], [6.097, 4.205, 18.91], [2.661, 7.058, 21.731], [7.914, 8.342, 14.681], [4.418, 10.897, 21.248], [2.589, 9.563, 19.362], [2.661, 8.494, 23.256], [4.415, 5.648, 21.249], [4.41, 4.391, 22.831], [9.547, 8.031, 13.212], [6.007, 6.795, 19.573], [0.728, 10.534, 19.21], [7.91, 8.171, 21.445], [2.645, 6.797, 19.605], [9.769, 6.763, 19.505], [7.909, 5.644, 21.251], [2.721, 8.078, 17.927], [9.235, 8.27, 18.107], [2.691, 2.767, 17.822], [4.412, 8.172, 21.443], [9.658, 1.805, 21.734], [9.527, 9.55, 19.712], [9.947, 4.247, 18.6], [2.488, 8.927, 16.144], [4.057, 1.322, 17.442], [7.909, 10.895, 21.251], [6.943, 1.718, 14.311], [6.159, 5.682, 23.208], [9.513, 10.806, 17.513], [7.389, 9.278, 18.33], [7.847, 6.724, 17.577], [0.908, 10.897, 21.247], [9.886, 2.486, 17.506], [9.663, 8.493, 23.257], [4.225, 10.78, 19.16], [4.413, 9.641, 22.832], [0.908, 2.92, 21.44], [0.953, 5.485, 19.168], [2.655, 0.782, 14.694], [6.087, 1.184, 19.446], [1.189, 1.302, 17.493], [6.161, 7.055, 21.735], [4.41, 2.922, 21.442], [9.659, 7.056, 21.733], [6.16, 0.431, 23.21], [2.661, 0.434, 23.2], [2.574, 4.238, 19.242], [2.658, 3.244, 23.255], [9.833, 1.663, 19.633], [4.445, 5.299, 19.03], [2.803, 5.585, 15.013], [9.66, 3.243, 23.258], [4.409, 6.628, 17.452], [1.196, 6.762, 13.395], [4.197, 3.993, 17.23], [4.68, 4.198, 12.424], [7.962, 5.206, 19.103], [5.233, 5.543, 15.067], [9.369, 8.538, 16.057], [7.562, 10.125, 13.89], [0.277, 5.751, 15.056], [0.61, 10.04, 16.057], [1.438, 10.63, 12.35], [6.008, 0.846, 15.792], [5.902, 2.576, 17.251], [8.306, 6.479, 11.83], [9.24, 10.328, 12.126], [4.278, 9.945, 15.489], [7.947, 2.332, 17.928], [4.152, 6.774, 12.136], [3.646, 8.699, 13.747], [6.371, 3.486, 15.266], [7.149, 6.64, 13.839]]}, "notes_on_the_results": {"known_limit": "Where our DFT code holds a lanthanide's 4f shell in the core, it uses pslibrary's PAW files with an added f projector. That projector was set by agreement with VASP, so a repeat in VASP isn't wholly independent. "}, "run_times": ["melt and quench of 2 cells with the learned potential PET-MAD, 64 runs (164 atoms): 2,121 to 5,505 s each on 4 vCPUs (AMD EPYC, Intel Xeon).", "r²SCAN relaxation in our DFT code, 128 runs (164 atoms): 119 to 1,366 s each on 16 vCPUs (AMD EPYC, Intel Xeon).", "HSE06 single point in our DFT code, 4 runs (164 atoms): 464 to 1,400 s each on 16 vCPUs (AMD EPYC, Intel Xeon)."]}